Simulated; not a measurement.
{"formula": "TaWO5", "space_group": "C2/c", "property": "magnetic ground state among collinear orders", "method": {"name": "r²SCAN+U (U = 3 eV on W)", "program": "dft", "known_error": "On oxides and halides with a U in our tests, it told rightly whether a magnet has a net moment or is an antiferromagnet in 158 of 184, missed measured ordered moments by 0.3 μB on average, and gave an order to 10 of 11 that really have none."}, "notes": ["The moments are spins alone, and a site's is that within a sphere whose radius is about 0.4 of its atom's shortest bond. That holds only a third to three quarters of a 4d or 5d ion's spin.", "The values with spin–orbit coupling rest on a further run, with no atom moved and the spins started along c. All the others leave it out.", "The gap in r²SCAN+U may be too narrow, but a U on Mo or W can also open a gap in a crystal that is really a metal.", "The magnetic orders were compared without spin–orbit coupling, which is strong on W, and can change which is lowest.", "A U can give moments to a compound with one d electron that really has none, as it does the metal SrVO₃, and VO₂, whose ions really pair."], "caution": "Some of these results are doubtful; see the notes after them.", "values": {"magnetic_order": "antiferromagnetic", "kind_of_order_is_decided_in_this_method": true, "net_moment_μB_per_formula_unit": 0.0, "site_moments_μB": {"W": [0.41, -0.41]}, "with_spin_orbit": {"sizes_of_spin_moments_μB": {"W": 0.4}}, "without_it_on_the_same_k_points": {"sizes_of_spin_moments_μB": {"W": 0.41}}, "list_of_orders": [{"order": "the ground state's order (spins opposed in all of the W–W pairs at 3.57 Å, half at 5.25 Å, none at 6.25 Å, none at 7.27 Å and all at 7.29 Å)", "energy_meV_per_magnetic_atom": -4.1}, {"order": "spins opposed in all of the W–W pairs at 3.57 Å, half at 5.25 Å, none at 6.25 Å, all at 7.27 Å and none at 7.29 Å", "energy_meV_per_magnetic_atom": -3.8}, {"order": "spins opposed in all of the W–W pairs at 3.57 Å, half at 5.25 Å, all at 6.25 Å, half at 7.27 Å and half at 7.29 Å", "energy_meV_per_magnetic_atom": -2.8}, {"order": "spins opposed in half of the W–W pairs at 3.57 Å, 3/4 at 5.25 Å, none at 6.25 Å, half at 7.27 Å and none at 7.29 Å", "energy_meV_per_magnetic_atom": -2.2}, {"order": "parallel spins", "energy_meV_per_magnetic_atom": 0}]}, "structure": {"cell": {"a": 8.409, "b": 6.267, "c": 7.117, "beta": 114.77}, "sites": [["Ta", "4e", 0, 0.4714, 0.25], ["W", "4a", 0, 0, 0], ["O", "4e", 0, 0.1437, 0.25], ["O", "8f", 0.0148, 0.3158, 0.9545], ["O", "8f", 0.244, 0.0287, 0.6309]], "relaxed_in": "r²SCAN+U (U = 3 eV on W)", "starting_structure": "a calculated one from the Alexandria database"}, "ground_state": {"method": "r²SCAN+U", "program": "dft", "energy_above_hull_meV_per_atom": 29}, "notes_on_the_results": {"notes": ["By their coarse meshes of k-points, the list's energies can be several meV off.", "Two compounds that might be among its lowest competing phases, W₈O₂₁ (from the Materials Project, space group Pbam, with 116 atoms in its primitive cell) and W₂₅O₇₃ (from the Materials Project, space group P2/c, with 196 atoms in its primitive cell), went uncalculated, so the energy above the hull may be too low.", "Spins are opposed in all of the W–W pairs at 3.56 Å. The spins form alternating (1 0 −1) layers, 3.2 Å apart.", "This is the lowest state found from nine collinear starts. The list's distances and energies, per W, are from rougher runs with fewer k-points, on the structure relaxed from parallel spins. With the two compared states relaxed and with the full k-points, this state lies 5.5 meV per W below parallel spins. The list leaves out further states, from −2.2 up.", "The electrons with a U may settle in several states, and this is the lowest that a search found in this cell."]}}